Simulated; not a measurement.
{"material": "amorphous Ge₂₄Se₅₅Te₂₁", "nominal_atomic_percent": {"Ge": 24.0, "Se": 55.0, "Te": 21.0}, "how_its_cells_were_made": "A learned potential (a NEP) cooled 6 melts of about 100 atoms (starting temperature 1200 K) at 0.7 K/ps, under 0.3 GPa, and another, PET-MAD, annealed them. VASP, in r²SCAN+rVV10 without spin, then relaxed each glass's atoms and volume at 0 K. The melts were cooled under a load, which was chosen to bring six trial glasses near their measured densities. So fast a quench leaves more disorder than a real glass has, and the composition may really crystallise or unmix.", "cells": 6, "density": {"method": "The volume that VASP's r²SCAN+rVV10 gave after the learned potential's quench.", "known_error": "It was about 4% under the measured density in 32 chalcogenide glasses and films.", "g_per_cm3": 4.54}, "thermal_conductivity": {"method": "Calculated by the harmonic theory of Allen and Feldman, in r²SCAN+rVV10 without spin, by our plane-wave PAW DFT code. That relaxed each cell's atoms again at its volume, to 0.003 eV/Å, and found its force constants by perturbation theory, at 300 eV and Γ. They were interpolated to 4×4×4 wavevectors, with the long-ranged forces of the Born charges. Those forces are left out in cells 3 and 4, and the levels there are smeared by 0.05 eV. A mode's diffusivity sums its couplings to the others by the heat flux, and we gave that sum's delta function a Gaussian's standard deviation of 0.35 to 0.36 meV, which is four spacings of the lower half of the modes. The modes have Bose–Einstein statistics, and the structure is frozen at every temperature. Anharmonicity, the long free paths of sound waves, any electrons' heat and a film's interfaces are left out.", "known_error": "It usually reads low, and it failed its check on changes. For about 35 chalcogenide glasses and films at room temperature, it gave a median of about 0.75 of the measured value, and 0.6 to 1.15 for eight in ten. Most bulk selenides read about 0.7, as did Ge₂Sb₂Te₅, the best-measured film, while one laboratory's films and two Te-rich glasses mostly read high. It followed the changes among bulk Ge–Ga–Se glasses, but among like tellurides it did worse than assuming none. Other temperatures are unchecked, and many such glasses soften or crystallise below 600 K.", "numerical_tests": "In tests on about ten chalcogenide cells, another k-point moved the value at 300 K by up to 4%, and the recommended 500 eV by about 1% at most. Leaving out the Born charges' forces lowered it by 2 to 6%. VASP's force constants, with our own sum, gave 7% more in one cell. Twice the atoms moved GeSe₂'s by −1 ± 3%.", "at_300_k_w_per_m_k": 0.13, "its_standard_error_over_the_cells": 0.003, "by_cell_at_300_k_w_per_m_k": {"1": 0.138, "2": 0.127, "3": 0.134, "4": 0.121, "5": 0.135, "6": 0.126}, "thermal_diffusivity_at_300_k_mm2_per_s": 0.106, "by_temperature_w_per_m_k": {"100 K": 0.119, "150 K": 0.125, "200 K": 0.128, "250 K": 0.129, "300 K": 0.13, "400 K": 0.131, "500 K": 0.132, "600 K": 0.132}, "notes_on_the_results": {"cautions": ["Cell 3: Its response to a field was very uneven, or off by over 10% by the program's estimate, so it was run again without the field."]}}, "minimum_thermal_conductivity": {"method": "Cahill and Pohl's formula, for comparison, with the speeds of sound from Voigt's averages of VASP's r²SCAN+rVV10 elastic constants. For those a learned potential proposed how the ions follow a strain.", "known_error": "It reads high. For about 35 chalcogenides, the value at 300 K was a median 1.3 times the measured one, and 1.1 to 2.1 for eight in ten. Such cells' Young's moduli average about 14% under the measured ones, so the speeds are probably a little low.", "longitudinal_and_transverse_speeds_km_per_s": [2.13, 1.16], "at_300_k_w_per_m_k": 0.24, "at_high_temperature_w_per_m_k": 0.25}, "thermodynamics": {"method": "Our harmonic sums over the same r²SCAN+rVV10 modes of our DFT code, at constant volume.", "known_error": "They weren't checked against measurements. They leave out anharmonicity, expansion, the glass transition and the configurational entropy.", "heat_capacity_j_per_g_k": {"100 K": 0.201, "150 K": 0.237, "200 K": 0.255, "250 K": 0.265, "300 K": 0.27, "400 K": 0.276, "500 K": 0.279, "600 K": 0.281}, "vibrational_entropy_at_300_k_j_per_k_and_mole_of_atoms": 42.6, "zero_point_energy_mev_per_atom": 25.8}, "vibrations": {"method": "Our sums over the same harmonic r²SCAN+rVV10 modes and Allen–Feldman diffusivities of our DFT code, with the cells pooled. A participation ratio is 1 where all atoms share a mode's energy equally.", "known_error": "They weren't checked against measurements. In four cells of various glasses, VASP's wavenumbers agreed within about 5 cm⁻¹ (root mean square). So small a cell describes the lowest band poorly, and overstates a localised mode's participation ratio.", "columns": ["per cent of the modes", "their mean diffusivity in mm²/s", "per cent of the conductivity at 300 K", "their mean participation ratio at Γ", "per cent of the infrared intensity at Γ, by the Born charges of cells 1, 2, 5 and 6"], "by_wavenumber_per_cm": {"0 to 20": [3.2, 0.421, 13.5, 0.37, 0.1], "20 to 40": [9.7, 0.26, 25.1, 0.41, 0.8], "40 to 60": [11.2, 0.185, 20.5, 0.42, 1.5], "60 to 80": [11.9, 0.141, 16.5, 0.43, 2.1], "80 to 100": [10.8, 0.102, 10.8, 0.4, 3.7], "100 to 120": [7.4, 0.067, 4.8, 0.32, 3.2], "120 to 140": [3.9, 0.042, 1.6, 0.22, 2.2], "140 to 160": [2.4, 0.013, 0.3, 0.11, 1.2], "160 to 180": [3.7, 0.007, 0.3, 0.08, 2.0], "180 to 200": [5.8, 0.015, 0.8, 0.12, 4.0], "200 to 220": [5.1, 0.011, 0.5, 0.08, 5.1], "220 to 240": [4.0, 0.007, 0.2, 0.06, 9.0], "240 to 260": [5.5, 0.034, 1.6, 0.14, 31.3], "260 to 280": [5.6, 0.035, 1.7, 0.15, 16.7], "280 to 300": [5.7, 0.029, 1.4, 0.15, 10.1], "300 to 320": [3.9, 0.015, 0.5, 0.1, 6.8], "320 to 340": [0.1, 0.001, 0.0, 0.05, 0.1]}}, "dielectric_response": {"method": "Perturbation theory in r²SCAN+rVV10 by our DFT code, on one shifted k-point, with the ions' part from the harmonic modes at Γ. One soft mode can dominate that part in a cell, so these are medians over cells 1, 2, 5 and 6.", "known_error": "These weren't checked against measurements, and defect levels in a quenched cell's gap can inflate them. In 99 chalcogenide cells the electronic constant was a median 6% above that of a method in VASP, and the static one 9%. In cells 5 and 6, the program warned that the k-points may be too few for this response.", "electronic_dielectric_constant": 7.88, "static_dielectric_constant": 11.2, "mean_born_charges_e": {"Ge": 2.42, "Se": -1.15, "Te": 0.23}}, "run_times": ["r²SCAN+rVV10 relaxation, perturbation theory with a field and Allen–Feldman sums in our DFT code, 5 runs (100 atoms): 1,062 to 2,797 s each on 16 vCPUs (AMD EPYC).", "r²SCAN+rVV10 relaxation, perturbation theory and Allen–Feldman sums in our DFT code, 2 runs (100 atoms): 978 to 1,120 s each on 16 vCPUs (AMD EPYC)."]}